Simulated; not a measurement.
{"formula": "LaNiPoO6", "space_group": "C2", "property": "orbital make-up of the electronic states", "method": {"name": "r²SCAN+U (U = 2.4 eV on Ni), with Löwdin's projections of the states", "program": "our DFT code", "known_error": "In our tests on eleven compounds of Cr to Ni, VASP's U, which acts on other orbitals than our DFT code's, gave the d states 1 to 9 points more of the valence edge, in one made the lowest empty state another band's, and moved the d states' centre up by up to 0.4 eV and the anion's p down by up to 0.6 in the five where those were compared, while another choice of orbitals often changes a share by 10 to 60% of itself."}, "notes": ["Our DFT code projects the states on free atoms' orbitals, made orthogonal by Löwdin's method, and our own script averages over energy, so counts and shares are approximate.", "A shell's centre is the mean energy of the middle 80% of its filled states, over all its element's atoms, and its marks are the means around their 10% and 90% points. Its count includes its share of the bonds, so a formally empty shell has one too.", "What a shell has below the lowest energy that is counted, as in the 2s bands of N, O and F, is left out, so its count can be short.", "Energies are from the valence-band top, and states are counted down to −12 eV. A shell may have gaps between its marks, so its centre is a mean and needn't be a level. Weight in a distant band can pull a mark far out, and the centre too.", "The U lowers the filled states of the shell that it acts on and raises the empty ones, so these figures depend on its size.", "The shares of the highest filled and the lowest empty state are means over any states that are degenerate with them. Those within 0.3 eV can differ, since a flatter band nearby can outweigh that state.", "The rest of the states lies in shells that aren't named, such as most elements' outer s, or in no orbital, as between the atoms. Most metals' empty p shells aren't projected on, so their neighbours' counts and shares take in part of that weight.", "The d shell of La is wide enough to take in part of the neighbours' states, so its weight in the filled states can be too high.", "The f shell of La is empty in the free atom, so its count is mixed in from other states, and its weight in the filled states depends much on the projection.", "These states are calculated without spin–orbit coupling, which would split Po 6p.", "The remaining notes are on the crystal's structure and ground state.", "Nearly all the compounds of Po from which the hull is built are copies of like elements' compounds, so a missing competing phase is likelier than usual.", "In our tests on oxides, the gap in r²SCAN with a U missed measured ones by 0.5 eV on average, and was about as often too wide as too narrow.", "r²SCAN+U can choose the wrong magnetic order, or give one to a crystal that really has none."], "caution": "The crystal's structure or ground state is in some doubt; see the notes after the results.", "structure": {"cell": {"a": 5.344, "b": 8.847, "c": 5.283, "beta": 91.86}, "sites": [["La", "2a", 0, 0, 0], ["Ni", "2b", 0, 0.6746, 0.5], ["Po", "2b", 0, 0.3364, 0.5], ["O", "4c", 0.1326, 0.5193, 0.7067], ["O", "4c", 0.1857, 0.1931, 0.7335], ["O", "4c", 0.1754, 0.8215, 0.7]], "relaxed_in": "r²SCAN+U (U = 2.4 eV on Ni)", "starting_structure": "a guess, made by putting other elements into another crystal's structure, with its cell estimated from like compounds, by learned potentials and a fit to DFT's volumes"}, "values": {"filled_shells": {"La 5d": {"electrons_per_atom": 1.0, "centre_eV": -3.02, "lower_mark_eV": -5.5, "upper_mark_eV": -1.2}, "La 4f": {"electrons_per_atom": 0.2, "centre_eV": -1.97, "lower_mark_eV": -4.6, "upper_mark_eV": -0.8}, "Ni 3d": {"electrons_per_atom": 8.0, "centre_eV": -3.34, "lower_mark_eV": -5.4, "upper_mark_eV": -1.0}, "Po 6p": {"electrons_per_atom": 1.3, "centre_eV": -5.0, "lower_mark_eV": -5.7, "upper_mark_eV": -2.8}, "O 2p": {"electrons_per_atom": 4.9, "centre_eV": -2.52, "lower_mark_eV": -5.2, "upper_mark_eV": -0.9}}, "shares_within_0.3_eV_of_the_valence_band_top_percent": {"O 2p": 72, "Ni 3d": 22, "La 5d": 2, "La 4f": 1, "the rest": 3}, "shares_within_0.3_eV_of_the_conduction_band_bottom_percent": {"O 2p": 51, "Ni 3d": 40, "La 5d": 2, "La 4f": 1, "Po 6p": 1, "the rest": 5}, "shares_of_the_highest_filled_state_percent": {"O 2p": 76, "Ni 3d": 19, "La 5d": 2, "the rest": 3}, "shares_of_the_lowest_empty_state_percent": {"O 2p": 48, "Ni 3d": 41, "La 5d": 3, "Po 6p": 2, "La 4f": 1, "the rest": 6}, "other_spins_edge_below_the_valence_band_top_eV": 0.61, "other_spins_edge_above_the_conduction_band_bottom_eV": 0.65, "top_and_bottom_have_opposite_spins": false}, "ground_state": {"method": "r²SCAN+U", "program": "our DFT code", "energy_above_hull_meV_per_atom": 47, "magnetic_order": "ferromagnetic"}, "notes_on_the_results": {"notes": ["The remaining notes are on the crystal's structure and ground state.", "The electrons with a U may settle in several states, and this is the lowest that a search found in this cell."]}, "run_times": {"this_property": ["Our DFT code, r²SCAN+U single point with density of states (9 atoms, 180 k-points, 1,584-point k-mesh for the density of states, spin-polarised): 2.0 min on 16 vCPUs (Intel Xeon)."]}}